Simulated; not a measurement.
{"formula": "KGd(CO3)F2", "space_group": "Fddd", "property": "refractive index and optical absorption", "method": {"name": "r²SCAN by independent particles, moved to HSE06's gap, without excitons, local fields, phonons or spin–orbit coupling", "program": "dft", "known_error": "We have no test on magnets, and in our tests on 54 other crystals with direct gaps over 1.2 eV, it missed the refractive index measured below the gap by 3% on average."}, "notes": ["In a magnet one shift for all transitions is crude, and those within an ion's own shell, which colour many such crystals, are missing. r²SCAN misplaces the f levels of Gd, so the transitions from or to them are unreliable.", "The onsets share the error of HSE06's gap. In our tests on 19 crystals other than halides to which it gave over 6 eV, HSE06 missed the measured gap, mostly an edge of absorption, by 0.65 eV on average, and was usually too narrow.", "Coordinates of k are in the reciprocal axes of the conventional cell.", "The remaining notes are on the crystal's structure and ground state.", "The gap in r²SCAN is typically 20 to 30% too narrow, by our tests.", "r²SCAN can choose the wrong magnetic order, or give one to a crystal that really has none."], "caution": "The crystal's structure or ground state is in some doubt; see the notes after the results.", "structure": {"origin_choice": 2, "cell": {"a": 6.992, "b": 11.133, "c": 21.879}, "sites": [["K", "16g", 0.125, 0.125, 0.0428], ["Gd", "16f", 0.125, 0.4423, 0.125], ["C", "16g", 0.125, 0.125, 0.503], ["O", "16g", 0.125, 0.125, 0.5625], ["O", "32h", 0.035, 0.3755, 0.0255], ["F", "32h", 0.0605, 0.0197, 0.8909]], "relaxed_in": "r²SCAN", "starting_structure": "a measured one from the Crystallography Open Database"}, "values": {"refractive_index_at_long_wavelengths": 1.59, "electronic_permittivity": 2.52, "refractive_index_at_589_nm": 1.6, "refractive_index_at_589_nm_by_polarisation": {"along a": 1.62, "along b": 1.54, "along c": 1.63}, "birefringence_at_long_wavelengths": 0.083, "birefringence_at_589_nm": 0.087, "abbe_number": 84, "onset_of_direct_absorption_at_1_per_μm_eV": 6.96, "onset_above_band_gap_eV": 0.13, "onset_of_direct_absorption_at_10_per_μm_eV": 8.22, "direct_absorption_at_589_nm_per_μm": 0, "efficiency_of_an_ideal_solar_cell_0.5_μm_thick_by_direct_absorption_percent": 0.0}, "ground_state": {"method": "r²SCAN", "program": "dft", "energy_above_hull_meV_per_atom": 0, "magnetic_order": "ferromagnetic", "kind_of_order_is_decided_in_this_method": false}, "notes_on_the_results": {"notes": ["Every transition is moved up by 2.34 eV, which makes the least direct gap 6.86 eV, as in HSE06. The band gap in HSE06 is 6.82 eV, and without phonons nothing is absorbed between the two.", "The transition across r²SCAN's least direct gap, at a point near k = (0, 0, 0.44), is forbidden or nearly so: its Kane energy 2|p|²/m is under 0.01 eV. The first transition at that point whose mean Kane energy is 1 eV or more lies 2.36 eV higher.", "Some polarisation reaches 1 per μm at 6.94 eV, and at 7.08 eV all of them do, a spread of 0.15 eV. By axis, it is first reached at 7.08 eV along a, 6.94 eV along b and 6.95 eV along c.", "Up to 14 eV, the mean ε₂, smoothed, has peaks of 0.18 at 7.2 eV and 3.2 at 9.9 eV.", "The remaining notes are on the crystal's structure and ground state.", "The magnetic order is undecided, since the lowest states are too close to rank with confidence.", "The gap depends on the order: in r²SCAN and on the same k-points, another state, with opposed spins and no net moment, has a gap that is 0.11 eV wider."]}, "run_times": {"this_property": ["HSE06 single point with band energies (32 atoms, 15 k-points, bands at 7 k-points, spin-polarised): 88 s on 16 vCPUs (AMD EPYC).", "r²SCAN single point with independent-particle optics, 2 runs (32 atoms, 96 k-points, spin-polarised): 98 s (1 k-point for the optics, 107 empty bands) and 18 min (141 empty bands) on 16 vCPUs (AMD EPYC).", "Together these used 5.7 vCPU-hours."]}}